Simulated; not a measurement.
{"formula": "UGeO4", "space_group": "I4_1/amd", "property": "relaxed structure and formation energy", "method": {"name": "r²SCAN+U (U = 1 eV on uranium)", "program": "dft", "known_error": "On oxides and halides of Ce and uranium in our tests, it missed measured formation enthalpies by 0.04 eV per atom on average."}, "notes": ["A learned potential took the relaxation's first steps, and DFT finished it. No distortion of lower symmetry was looked for, except any that an order of spins or orbitals brings, so the crystal may be unstable against one.", "The values with spin–orbit coupling rest on a further run, with no atom moved and the spins started along c. All the others leave it out.", "The hull is built from a list of measured and predicted phases of these elements, in the same method. Most of those were relaxed by a learned potential and then loosely by DFT, which in a few left the potential's cell as it was.", "The energies of the metals with a U, and of O₂, F₂ and Cl₂, each have a shift that is fitted to measured formation enthalpies.", "The moments on uranium are the spins alone, without the orbital moment, which opposes the spin and is usually as large or larger. The real moments on uranium, and their order, may be quite different, or they may vanish.", "Uranium has no stable isotope, so this crystal is radioactive.", "The formation energy isn't corrected for spin–orbit coupling.", "In our tests on UO₂, CeO₂ and CeF₃, the gap in r²SCAN+U was about 1 to 3 eV too narrow (against the measured gaps in Chen and Kaltsoyannis, J. Phys. Chem. C 126, 11426, 2022; Lukens et al., Chemical Science, 2023; and Itoh et al., Journal of Luminescence, 2009).", "With spin–orbit coupling a gap in r²SCAN+U is usually too narrow, so it needn't be nearer the real one than the gap without.", "r²SCAN+U can choose the wrong magnetic order, or give one to a crystal that really has none."], "caution": "Some of these results are doubtful; see the notes after them.", "values": {"formation_energy_eV_per_atom": -2.802, "energy_above_hull_meV_per_atom": 4, "band_gap_eV": 1.58, "gap_is_direct": true, "least_direct_gap_eV": 1.58, "density_g_per_cm3": 7.57, "volume_Å3_per_atom": 13.69, "magnetic_order": "antiferromagnetic", "kind_of_order_is_decided_in_this_method": true, "net_moment_μB_per_formula_unit": 0.0, "band_gap_with_spin_orbit_eV": 1.31, "dimensions_of_bonding": 3, "is_polar": false, "nearest_neighbours_Å": {"Ge–O": 1.76, "U–O": 2.28}, "neighbours": {"U": "8 O (4 at 2.28 and 4 at 2.48 Å)", "Ge": "4 O at 1.76 Å [GeO₄ tetrahedron, angles 97 to 116°]", "O": "1 Ge at 1.76 Å and 2 U at 2.28 and 2.48 Å"}, "shortest_distances_of_other_pairs_Å": {"U–Ge": 3.26, "U–U": 3.91, "Ge–Ge": 3.91}, "lowest_mixture_of_other_formulas": [{"formula": "GeO2", "space_group": "P4_2/mnm", "share_of_atoms": 0.5, "formation_energy_eV_per_atom": -1.917, "structure_is_from": "the Materials Project"}, {"formula": "UO2", "space_group": "Cmce", "share_of_atoms": 0.5, "formation_energy_eV_per_atom": -3.696, "structure_is_from": "our own calculations"}], "energy_above_that_mixture_meV_per_atom": 4}, "measured": ["Measured on UGeO4 (I41/a): volume 12.09 Å³/atom (diffraction)."], "structure": {"origin_choice": 2, "cell": {"a": 7.098, "c": 6.523}, "sites": [["U", "4a", 0, 0.75, 0.125], ["Ge", "4b", 0, 0.25, 0.375], ["O", "16h", 0, 0.0645, 0.197]], "relaxed_in": "r²SCAN+U (U = 1 eV on uranium)", "before_relaxation": {"source": "a calculated one from the Open Quantum Materials Database", "space_group": "I4_1/amd", "origin_choice": 2, "cell": {"a": 7.155, "c": 6.521}, "sites": [["U", "4a", 0, 0.75, 0.125], ["Ge", "4b", 0, 0.25, 0.375], ["O", "16h", 0, 0.0655, 0.195]]}}, "notes_on_the_results": {"notes": ["Through its 8 O, U shares edges with 4 U and 2 Ge, and corners with 4 Ge. Through its 4 O, Ge shares edges with 2 U, and corners with 4 U.", "The formation energy is relative to uranium's fitted energy, diamond Ge and O₂'s fitted energy.", "Another structure of this formula, one from the Materials Project in space group I4_1/a, lies 5 meV per atom above the crystal, which counts as a tie, and its volume is about 11% smaller.", "The relaxed crystal is itself among the listed phases, one built by analogy with a form of ThGeO₄.", "Occupations of the f shells' natural orbitals, out of 1 for each spin, with U = 1 eV on uranium: U, majority 1.00, 0.99, 0.09 × 2, 0.07, 0.05 × 2 and minority 0.07 × 2, 0.06, 0.05 × 2, 0.03, 0.02. These 5f orbitals are found without spin–orbit coupling, which would mix them, so the real states are combinations of them.", "The electrons with a U may settle in several states, and this is the lowest that a search found in this cell.", "The band gap is direct, at the zone-boundary point k = (0.5, 0.5, 0). Here k is in the reciprocal axes of the conventional cell."]}, "run_times": {"relaxation_and_ground_state": ["The learned potential PET-OMat, first guess at the structure, which DFT may not use (12 atoms): 13 s on 4 vCPUs (AMD EPYC).", "r²SCAN+U single point, 13 runs: from 9 s (12 atoms, 4×4×4 k-mesh, light settings) to 90 s (12 atoms, 256 k-points, spin-polarised) on 4 vCPUs (Intel Xeon), summing to 10 min.", "r²SCAN+U single point (48 atoms, 16 k-points, spin-polarised, light settings): 69 s on 16 vCPUs (Intel Xeon).", "r²SCAN+U search for the lowest filling of the orbitals, 2 runs (12 atoms, 3×3×3 k-mesh, spin-polarised, light settings): 17 to 59 s each on 4 vCPUs (Intel Xeon).", "r²SCAN+U relaxation (12 atoms, 4×4×4 k-mesh, spin-polarised, 7 steps): 2.5 min on 4 vCPUs (Intel Xeon).", "r²SCAN+U single point with band energies (12 atoms, 256 k-points, bands at 60 k-points, spin-polarised): 35 s on 16 vCPUs (Intel Xeon).", "r²SCAN+U single point with band energies, 2 runs (12 atoms, spin-polarised): 27 s (32 k-points, bands at 9 k-points) and 1.8 min (256 k-points, bands at 18 k-points) on 4 vCPUs (Intel Xeon).", "r²SCAN+U+SOC single point with band energies (12 atoms, 32 k-points, bands at 9 k-points): 2.2 min on 4 vCPUs (Intel Xeon).", "r²SCAN+U+SOC single point with band energies (12 atoms, 32 k-points, with a search for the band edges over many further k-points): 3.6 min on 16 vCPUs (Intel Xeon).", "Together these used 2.7 vCPU-hours."]}}